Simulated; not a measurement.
{"formula": "AlSb", "space_group": "F-43m", "property": "the formation energy and the cohesive energy", "method": {"name": "the RPA on formation and cohesion, starting from the crystal as relaxed in r²SCAN+rVV10", "program": "VASP 6.6.1", "as_run": ["VASP calculated the energy by the RPA, with exact exchange, on r²SCAN's orbitals, for the structure that r²SCAN+rVV10 relaxed, and moved no atom."], "by_quantity": ["formation energy, cohesive energy: RPA"], "in_general": "Exact exchange plus correlation in the random-phase approximation (RPA), on r²SCAN's orbitals, for the relaxed crystal, its elements and most free atoms, without vibrations. It takes metals and magnets. In our tests it missed 41 measured formation enthalpies by 0.05 eV per atom on average, and r²SCAN by 0.07. Twelve light insulators' cohesive energies were 0.1 to 0.4 eV per atom below the measurements in Goldzak et al. (2022). VASP gives the exchange and correlation energies. In a second check, our DFT code repeats them for the crystal and most elements, but no free atom. Our own scripts combine and extrapolate runs with several cutoffs, k-meshes, boxes and frozen cores.", "caveats": ["The error is judged from the changes with the k-mesh and from tests against a second program. The cohesive energy's error also has an allowance for the free atoms, which is largest, and partly a guess, for an open d shell. Both errors leave out the RPA's own error.", "The RPA's orbitals, r²SCAN's and not PBEsol's, were chosen here partly because they matched measured energies and volumes slightly better, in tests that may have included this crystal."]}, "notes": ["VASP calculated the energy by the RPA, with exact exchange, on r²SCAN's orbitals, for the structure that r²SCAN+rVV10 relaxed, and moved no atom.", "The error is judged from the changes with the k-mesh and from tests against a second program. The cohesive energy's error also has an allowance for the free atoms, which is largest, and partly a guess, for an open d shell. Both errors leave out the RPA's own error. Between two forms of one formula the elements cancel, which usually leaves an error of 0.01 to 0.025 eV per atom. The calculations went as far as 125 k-points for AlSb."], "values": {"formation_energy_by_the_RPA_in_eV_per_atom": -0.32, "cohesive_energy_by_the_RPA_in_eV_per_atom": 3.3}, "structure": {"cell": {"a": 6.159}, "sites": [["Al", "4a", 0, 0, 0], ["Sb", "4c", 0.25, 0.25, 0.25]], "relaxed_in": "r²SCAN+rVV10", "starting_structure": "a measured one from the Crystallography Open Database"}, "notes_on_the_results": {"notes": ["Formation energy by the RPA: −0.32 ± 0.03 eV per atom, from fcc Al (space group Fm-3m) and rhombohedral Sb (space group R-3m), whose energies were found beforehand. Solid Al and Sb are as r²SCAN+rVV10 relaxed them.", "r²SCAN+rVV10 itself gives a formation energy of −0.238 eV per atom.", "Cohesive energy by the RPA: 3.30 ± 0.06 eV per atom, from free atoms, without zero-point motion. For comparison, it gives 3.22 for fcc Al and 2.73 for rhombohedral Sb, in eV per atom.", "r²SCAN+rVV10 itself gives a cohesive energy of 3.51 eV per atom."], "on_the_method": {"uncertainty_of_the_calculation": {"formation energy": "0.03 eV per atom", "cohesive energy": "0.06 eV per atom"}}}, "run_times": {"this_calculation": ["Choice of k-meshes: 1 s on 4 vCPUs (AMD EPYC).", "VASP, r²SCAN ground state, 4 runs (2 atoms): from 11 s (4×4×4 k-mesh) to 15 s (3×3×3 k-mesh) on 16 vCPUs (AMD EPYC), summing to 52 s.", "VASP, RPA@r²SCAN total energy with its ground state (2 atoms, 4×4×4 k-mesh, 400 eV cutoff, all bands, 267 eV response cutoff): 6.5 min on 16 vCPUs (AMD EPYC).", "VASP, EXX@r²SCAN energy with its ground state, 2 runs (2 atoms, 3×3×3 k-mesh): 12 to 25 s each on 16 vCPUs (AMD EPYC).", "VASP, RPA@r²SCAN total energy at reduced cutoffs with its ground state, 2 runs (2 atoms, 320 eV cutoff, bands to 220 eV, 150 eV response cutoff): 1.7 min (4×4×4 k-mesh) and 2.2 min (5×5×5 k-mesh) on 16 vCPUs (AMD EPYC).", "Together these used 3.2 vCPU-hours."]}}